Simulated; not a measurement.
{"formula": "Cd2Nb2O7", "space_group": "Fd-3m", "property": "phonon spectrum", "method": {"name": "harmonic phonons by finite displacements in r²SCAN", "program": "Our DFT code for the forces and phonopy 4.13 for the interpolation, with our own scripts for the force constants and sums", "known_error": "In our tests of r²SCAN, 11 of 136 crystals with a measured structure had an imaginary mode, and in 7 crystals whose lowest mode was at 20i to 73i cm⁻¹, VASP's lay within 9 cm⁻¹ of it."}, "notes": ["The force constants are from frozen waves at 3 distinct wavevectors, on a superlattice that is at least 14 Å across.", "The LO–TO splitting is from Born charges and ε∞ found by perturbation theory in our DFT code with r²SCAN.", "The zone's boundary is listed only where a wave doubles the cell.", "The dispersion's lines are in the reciprocal axes of the conventional cell, and run from Γ up to the wave that doubles the primitive cell. A point with * is interpolated, which is least sure for the lowest branches, and can make a real mode imaginary. At ζ = 0 the longitudinal modes have their shift for that direction.", "A negative frequency is an imaginary one.", "The remaining notes are on the crystal's structure and ground state.", "The gap in r²SCAN is typically 20 to 30% too narrow, by our tests."], "caution": "Some of these results are doubtful; see the notes after them.", "structure": {"origin_choice": 2, "cell": {"a": 10.389}, "sites": [["Cd", "16c", 0, 0, 0], ["Nb", "16d", 0.5, 0.5, 0.5], ["O", "8a", 0.125, 0.125, 0.125], ["O", "48f", 0.4317, 0.125, 0.125]], "relaxed_in": "r²SCAN", "starting_structure": "a measured one from the Crystallography Open Database"}, "values": {"has_imaginary_modes": true, "most_imaginary_frequency_cm-1": -100, "most_imaginary_at": "Γ", "highest_frequency_cm-1": 904, "optical_frequencies_at_gamma_cm-1": [-100, -100, -100, -61, -61, -61, 62, 62, 62, 67, 67, 70, 70, 70, 117, 117, 117, 145, 145, 194, 200, 200, 200, 206, 206, 206, 213, 213, 213, 276, 276, 276, 306, 311, 311, 333, 333, 333, 352, 352, 352, 385, 394, 394, 394, 449, 449, 449, 455, 455, 494, 519, 519, 519, 560, 560, 560, 610, 610, 610, 889, 889, 889], "frequencies_at_zone_boundary_cm-1": {"X": [-74, -74, 28, 28, 59, 59, 59, 59, 62, 62, 87, 87, 102, 102, 144, 144, 149, 149, 150, 150, 159, 159, 163, 163, 208, 208, 218, 218, 256, 256, 262, 262, 271, 271, 305, 305, 314, 314, 350, 350, 351, 351, 355, 355, 376, 376, 399, 399, 426, 426, 451, 451, 463, 463, 507, 507, 590, 590, 591, 591, 613, 613, 839, 839, 894, 894], "L": [-67, -67, -57, 50, 50, 59, 69, 69, 74, 74, 80, 86, 90, 90, 102, 102, 123, 123, 125, 145, 145, 169, 174, 174, 174, 217, 228, 228, 235, 260, 260, 261, 261, 267, 274, 309, 322, 322, 339, 339, 353, 359, 359, 361, 396, 396, 402, 404, 404, 414, 440, 440, 471, 502, 502, 518, 558, 593, 593, 606, 606, 610, 776, 887, 891, 891]}, "dispersion_cm-1": {"(ζ, 0, 0)": {"ζ = 0": [-100, -100, -61, -61, -61, 0, 0, 0, 62, 62, 62, 67, 67, 68, 70, 70, 111, 117, 117, 145, 145, 194, 200, 200, 200, 206, 206, 206, 213, 213, 213, 252, 276, 276, 276, 306, 311, 311, 333, 333, 333, 352, 352, 385, 387, 394, 394, 449, 449, 449, 455, 455, 486, 494, 519, 519, 560, 560, 560, 610, 610, 610, 751, 889, 889, 889], "ζ = 1/2*": [-73, -73, 41, 47, 47, 62, 62, 65, 68, 68, 70, 79, 107, 110, 110, 113, 113, 119, 132, 132, 137, 144, 144, 182, 202, 204, 215, 218, 218, 245, 251, 271, 271, 276, 276, 309, 312, 328, 328, 332, 342, 349, 349, 381, 382, 395, 395, 419, 420, 444, 444, 461, 484, 499, 499, 509, 570, 574, 574, 605, 614, 614, 775, 881, 891, 891], "ζ = 1": [-74, -74, 28, 28, 59, 59, 59, 59, 62, 62, 87, 87, 102, 102, 144, 144, 149, 149, 150, 150, 159, 159, 163, 163, 208, 208, 218, 218, 256, 256, 262, 262, 271, 271, 305, 305, 314, 314, 350, 350, 351, 351, 355, 355, 376, 376, 399, 399, 426, 426, 451, 451, 463, 463, 507, 507, 590, 590, 591, 591, 613, 613, 839, 839, 894, 894]}, "(ζ, ζ, 0)": {"ζ = 0": [-100, -100, -61, -61, -61, 0, 0, 0, 62, 62, 62, 67, 67, 68, 70, 70, 111, 117, 117, 145, 145, 194, 200, 200, 200, 206, 206, 206, 213, 213, 213, 252, 276, 276, 276, 306, 311, 311, 333, 333, 333, 352, 352, 385, 387, 394, 394, 449, 449, 449, 455, 455, 486, 494, 519, 519, 560, 560, 560, 610, 610, 610, 751, 889, 889, 889], "ζ = 1/2*": [-61, 39, 49, 58, 58, 63, 64, 67, 79, 79, 90, 94, 96, 103, 114, 116, 127, 130, 131, 133, 144, 160, 170, 177, 179, 198, 209, 222, 236, 249, 250, 265, 267, 272, 287, 296, 323, 331, 333, 340, 345, 354, 356, 379, 385, 396, 396, 397, 407, 416, 453, 462, 469, 486, 506, 514, 565, 581, 591, 606, 608, 613, 784, 869, 892, 901], "ζ = 1": [-74, -74, 28, 28, 59, 59, 59, 59, 62, 62, 87, 87, 102, 102, 144, 144, 149, 149, 150, 150, 159, 159, 163, 163, 208, 208, 218, 218, 256, 256, 262, 262, 271, 271, 305, 305, 314, 314, 350, 350, 351, 351, 355, 355, 376, 376, 399, 399, 426, 426, 451, 451, 463, 463, 507, 507, 590, 590, 591, 591, 613, 613, 839, 839, 894, 894]}, "(ζ, ζ, ζ)": {"ζ = 0": [-100, -100, -61, -61, -61, 0, 0, 0, 62, 62, 62, 67, 67, 68, 70, 70, 111, 117, 117, 145, 145, 194, 200, 200, 200, 206, 206, 206, 213, 213, 213, 252, 276, 276, 276, 306, 311, 311, 333, 333, 333, 352, 352, 385, 387, 394, 394, 449, 449, 449, 455, 455, 486, 494, 519, 519, 560, 560, 560, 610, 610, 610, 751, 889, 889, 889], "ζ = 1/4*": [-76, -76, -59, 44, 44, 55, 55, 61, 65, 67, 67, 72, 72, 111, 111, 111, 116, 116, 123, 133, 134, 134, 167, 167, 186, 212, 212, 221, 241, 249, 249, 251, 268, 268, 270, 315, 317, 317, 336, 336, 339, 351, 351, 379, 385, 395, 395, 422, 422, 438, 459, 459, 474, 508, 508, 510, 559, 574, 574, 610, 611, 611, 763, 888, 890, 890], "ζ = 1/2": [-67, -67, -57, 50, 50, 59, 69, 69, 74, 74, 80, 86, 90, 90, 102, 102, 123, 123, 125, 145, 145, 169, 174, 174, 174, 217, 228, 228, 235, 260, 260, 261, 261, 267, 274, 309, 322, 322, 339, 339, 353, 359, 359, 361, 396, 396, 402, 404, 404, 414, 440, 440, 471, 502, 502, 518, 558, 593, 593, 606, 606, 610, 776, 887, 891, 891]}}, "density_of_states": {"bin_width_cm-1": 50, "percent_of_modes": [2, 15, 11, 7, 8, 8, 9, 9, 5, 5, 3, 5, 4, 0, 0, 1, 1, 4, 1], "percent_imaginary": 2.5}, "mean_frequency_cm-1": null, "zero_point_energy_meV_per_atom": null, "vibrational_entropy_J_per_K_mol_atoms": null, "isochoric_heat_capacity_J_per_K_mol_atoms": null}, "ground_state": {"method": "r²SCAN", "program": "our DFT code", "energy_above_hull_meV_per_atom": 13, "magnetic_order": "none"}, "notes_on_the_results": {"notes": ["There are imaginary modes at 3 of the 3 wavevectors that were calculated. The lowest calculated mode is 100i cm⁻¹ at Γ. It has 50% of its kinetic energy on O and 41% on Nb. O moves furthest. So the crystal would distort at 0 K, unless zero-point motion prevents it. Heat can make such a structure stable, which harmonic phonons can't show.", "The optical frequencies at Γ are without the shift of the longitudinal modes, which takes none above the highest.", "The sums over the modes don't count as values, since they need every mode to be real. With every imaginary mode, which is 2.5% of all, taken as a real one of the same size, the sums over the zone give a mean frequency of 309 cm⁻¹, a zero-point energy of 57.4 meV per atom, and at 298 K an entropy of 25.3 and a heat capacity of 20.1 J/(K·mol of atoms). The lowest gap in the spectrum runs from 519 to 558 cm⁻¹."]}, "run_times": {"this_property": ["Our DFT code, r²SCAN single point (22 atoms, 4×4×4 k-mesh): 14 s on 4 vCPUs (AMD EPYC).", "Our DFT code, r²SCAN single point, 19 runs: from 12 s (22 atoms, 4×4×4 k-mesh) to 29 s (44 atoms, 32 k-points) on 16 vCPUs (AMD EPYC), summing to 6.7 min.", "Our DFT code, r²SCAN DFPT permittivity and Born charges with their ground state (22 atoms, 3×3×3 k-mesh, further k-points of its own for the field's response): 22 s on 4 vCPUs (Intel Xeon 6975P-C).", "phonopy, phonon spectrum and thermal properties from given force constants (22 atoms): 3 s on 4 vCPUs (AMD EPYC).", "phonopy, phonon density of states from given force constants (22 atoms): 2 s on 4 vCPUs (AMD EPYC).", "phonopy, phonon dispersion from given force constants (22 atoms): 2 s on 4 vCPUs (AMD EPYC).", "Together these used 1.8 vCPU-hours."]}}